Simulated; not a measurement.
{"formula": "BaCrS2", "space_group": "P4/nmm", "property": "surface energy and work function", "of": {"face": "(1 0 0)", "termination": "BaCrS2, with BaCrS2 at 2.31 Å beneath it as cut"}, "method": {"name": "r²SCAN on a slab", "program": "dft", "known_error": "In our r²SCAN tests on four faces of Fe and Ni, work functions were 0.25 to 1.0 eV too low, and Fe's mean surface energy matched measurement; other magnets' are untested."}, "notes": ["The slab was started in the crystal's magnetic order, and no other was tried at the face.", "The surface stress is rough: in our test on one face of a metal, it went from 0.8 to 1.9 N/m with the mesh and the thickness.", "The moments are sizes, for each element's outermost atoms, however deep those lie. Each is within a sphere whose radius is about 0.4 of its atom's shortest bond, so a change in that bond at the face changes the value by that alone.", "The cut breaks 14.2 Ba–S (3.28 to 3.67 Å) and 4.7 Cr–S (2.43 Å) bonds per nm², for the two new faces together.", "The slab is bare and stoichiometric. A learned potential (PET-OMat) chose its cut and starting positions, from which r²SCAN relaxed it. A reconstruction may have been missed, and no other thickness was tried.", "The remaining notes are on the crystal's structure and ground state.", "r²SCAN can give a metal moments that are too large, or that the real one lacks, and can choose the wrong order.", "r²SCAN puts the magnetic metals Cr, Fe and Co too low in energy beside many of their compounds, so this crystal's energy above the hull may be too high."], "caution": "The crystal's structure or ground state is in some doubt; see the notes after the results.", "structure": {"origin_choice": 2, "cell": {"a": 4.615, "c": 9.147}, "sites": [["Ba", "2c", 0.25, 0.25, 0.3114], ["Cr", "2c", 0.25, 0.25, 0.9158], ["S", "2a", 0.75, 0.25, 0], ["S", "2c", 0.25, 0.25, 0.6512]], "relaxed_in": "r²SCAN", "starting_structure": "a measured one from the Crystallography Open Database", "slab": {"atoms": 48, "thickness_A": 13.8, "surface_cell": {"a": 4.62, "b": 18.29, "gamma": 90.0}}}, "values": {"surface_energy_J_per_m2": 0.65, "work_function_eV": 3.39, "tensile_surface_stress_averaged_over_directions_N_per_m": 1.1, "outer_atoms_move_out_from_slab_middle_A": {"Ba": -0.29, "Cr": -0.07, "S": {"least": -0.21, "greatest": 0.18}}, "moment_within_spheres_of_topmost_atoms_μB": {"Cr": 3.44}, "their_moment_within_spheres_in_the_crystal_μB": {"Cr": 3.31}}, "ground_state": {"method": "r²SCAN", "program": "dft", "energy_above_hull_meV_per_atom": 14, "magnetic_order": "antiferromagnetic", "kind_of_order_is_decided_in_this_method": false}, "notes_on_the_results": {"notes": ["The remaining notes are on the crystal's structure and ground state.", "The crystal's relaxation began in space group Pmmn with 8 atoms in the primitive cell, and ended within 0.03 Å of the higher symmetry of space group P4/nmm.", "The magnetic order is undecided, since the lowest states are too close to rank with confidence.", "The Cr ions lie on a symmetry axis and, by a rough count from the net moment, may have their d level partly filled, and no run started from a Jahn–Teller distortion that alternates from ion to ion. So r²SCAN could have missed a gap that needs such a distortion, or an order of the orbitals or charges.", "The ground state's bands, in r²SCAN, touch or overlap only slightly, and that functional can close a real gap."]}, "run_times": {"this_property": ["The learned potential PET-OMat, first guess at the structure, which DFT may not use (16 atoms): 11 s on 4 vCPUs (AMD EPYC).", "The learned potential PET-OMat, screening and relaxations of candidate slabs, 3 runs (at most 96 atoms): from 34 s (1 face) to 4.1 min (13 faces) on 16 vCPUs (AMD EPYC), summing to 5.7 min.", "r²SCAN relaxation in a fixed cell, 3 runs (spin-polarised, cell with vacuum): from 19 s (16 atoms, 64 k-points, 4 steps) to 2.7 min (48 atoms, 16 k-points, 6 steps) on 16 vCPUs, summing to 5.7 min.", "r²SCAN single point, 6 runs (spin-polarised): from 27 s (16 atoms, 576 k-points) to 1.7 min (48 atoms, 36 k-points, cell with vacuum) on 16 vCPUs (AMD EPYC), summing to 5.3 min.", "r²SCAN single point with band energies (48 atoms, 36 k-points, bands at 13 k-points, spin-polarised, cell with vacuum): 92 s on 16 vCPUs (AMD EPYC).", "Together these used 4.9 vCPU-hours.", "These runs were for 3 cuts of its faces together."]}}